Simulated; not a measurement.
{"material": "NbIr₃ on diamond(001)", "family": "contacts to diamond", "design": {"semiconductor": "diamond", "face": "(001)", "contact": "NbIr3", "termination": null}, "name": "NbIr₃ on diamond(001)", "semiconductor": "diamond", "semiconductor_face": "(001)", "contact": "NbIr3", "contact_structure": "relaxed from COD 1538111", "contact_space_group": "Pm-3m", "spin": "none, so any magnetic order is left out", "terminating_element": null, "segregated_element": null, "method": "Periodic cells of alternating semiconductor and contact, each with two interfaces and its own orientation of the contact, which takes the strain. The learned potential PET-MAD chose each cell's endings and arrangement. Our DFT code then relaxed all but the semiconductor's middle in r²SCAN (PAW, 480 eV). A barrier joins r²SCAN's Fermi level to the bulk's HSE06 band edges through the electrostatic potential in that middle, with spin–orbit coupling in the valence edge. It and the interface energy are means of the cell's two interfaces. The interface energy is against the bulk semiconductor and the strained contact, whose strain energy is the learned potential's, at the chemical potentials given, which are in the middle of any range that is left free, and against the pure element for any added atoms. That with no reservoir has each cell at the potentials that favour it least, of those that the two crystals allow. A relaxation has settled once its forces are under 0.12 eV/Å and the next step promises under 0.03 eV, or once they are under 0.35 eV/Å and two steps have gained under 0.03 eV.", "check_against_measurements": {"summary": "This method failed its comparison with measurements on such contacts. Against published hole barriers of 38 contacts on bare or terminated diamond, it was 0.62 eV off (root mean square), and 0.31 eV too high on average. The difference between two contacts or terminations was 0.66 eV off, which ties with the 0.67 eV of predicting none. Compounds and interface energies are unchecked. That comparison came before terminated faces were made to keep their order, and a rerun of most of those cases was no better. The calculated gap is 5.30 eV, against a measured 5.47 (as quoted by Baumann and Nemanich, Journal of Applied Physics 83, 2072, 1998). So these values are this method's, and aren't known to be a real contact's.", "properties": {}}, "notes": ["with one cell, the barrier is that of the arrangement found, and another search could give a different one", "every interface is clean and at 0 K; the search lets the outer 3 to 4 Å of each crystal mix, which for a reactive metal can take up most or all of the contact, as that may be only 11 Å thick", "the search is short and can miss the lowest arrangement, and the barriers have no image lowering or band bending", "the k-mesh is shifted to leave out the zone's centre, so states at a band's very edge aren't sampled; a negative barrier means that the Fermi level lies in the band, and its size is rough", "VASP supplied the band edges' small steps from the k-mesh to the true extrema, and the spin–orbit shift"], "electron_barrier_eV": 4.29, "hole_barrier_eV": 1.01, "hse06_band_gap_eV": 5.3, "interface_energy_J_per_m2": 4.62, "interface_energy_with_no_reservoir_J_per_m2": 5.07, "values_are": "means over the cells", "cells_without_a_result": 0, "barrier_standard_error_eV": 0.14, "barrier_standard_error_is": "from the 0.14 eV by which such a contact's cells usually scatter", "chemical_potentials_against_the_elements_eV": {"C": 0.0, "Nb": -1.35, "Ir": -0.45}, "cells": [{"contact_face": "(100)", "contact_strains_percent": [2.1, 2.1], "area_angstrom2": 31.7, "formula": "C105Ir20Nb8", "electron_barrier_eV": 4.29, "hole_barrier_eV": 1.01, "interface_energy_J_per_m2": 4.62, "k_mesh": [6, 6, 1], "largest_force_eV_per_angstrom": 0.317, "relaxation_settled": true, "thickest_mixed_layer_angstrom": 0.0, "contact_atoms": 28, "contact_atoms_over_3.6_angstrom_from_the_semiconductors": 18, "structure_from_the_learned_potential": {"lattice_angstrom": [[2.518, 5.035, 0.0], [-5.035, 2.518, 0.0], [-1.034, 1.02, 32.831]], "species": ["Ir", "Ir", "Ir", "Ir", "Nb", "Ir", "Ir", "Nb", "C", "C", "C", "C", "C", "C", "C", "C", "C", "C", "C", "C", "C", "C", "C", "C", "C", "C", "C", "C", "C", "C", "C", "C", "C", "C", "C", "C", "C", "C", "C", "C", "C", "C", "C", "C", "C", "C", "C", "C", "C", "C", "C", "C", "C", "C", "C", "C", "C", "C", "C", "C", "C", "C", "C", "C", "C", "C", "C", "C", "C", "C", "C", "C", "C", "C", "C", "C", "C", "C", "C", "C", "C", "C", "C", "C", "C", "C", "C", "C", "C", "C", "C", "C", "C", "C", "C", "C", "C", "C", "C", "C", "C", "C", "C", "C", "C", "C", "C", "C", "C", "C", "C", "C", "C", "Nb", "Ir", "Ir", "Nb", "Ir", "Ir", "Ir", "Ir", "Nb", "Nb", "Ir", "Ir", "Ir", "Ir", "Ir", "Ir", "Nb", "Nb", "Ir", "Ir"], "cartesian_positions_angstrom": [[-1.882, 5.912, -11.676], [-0.656, 2.104, -11.671], [0.601, 4.703, -11.658], [-3.123, 3.309, -11.64], [1.232, 2.762, -9.963], [0.015, 0.192, -9.756], [-1.306, 4.03, -9.721], [-2.323, 1.472, -9.608], [-1.26, 2.574, -8.078], [-3.815, 2.098, -7.99], [-1.246, 5.325, -7.968], [1.302, 4.59, -7.954], [1.264, 2.936, -7.892], [-2.507, 2.493, -7.193], [-0.018, 2.57, -7.166], [0.006, 5.034, -7.133], [-2.501, 7.442, -7.104], [-2.52, 5.112, -7.105], [0.008, 1.245, -6.295], [-2.546, 3.79, -6.292], [-2.464, 1.254, -6.236], [-0.052, 3.794, -6.203], [-2.501, 6.283, -6.134], [-3.782, 3.779, -5.382], [-1.241, 1.261, -5.358], [-1.284, 3.778, -5.347], [1.249, 3.78, -5.314], [-1.235, 6.289, -5.313], [-1.258, 2.514, -4.455], [1.246, 2.512, -4.455], [-3.766, 2.528, -4.454], [1.258, 5.042, -4.447], [-1.257, 5.03, -4.436], [0.0, 5.036, -3.561], [-2.518, 2.518, -3.561], [-2.518, 5.036, -3.561], [0.0, 0.0, -3.561], [0.0, 2.518, -3.561], [0.0, 6.294, -2.67], [-2.518, 3.777, -2.67], [-2.518, 6.294, -2.67], [0.0, 1.259, -2.67], [0.0, 3.777, -2.67], [1.259, 3.777, -1.78], [-1.259, 1.259, -1.78], [-1.259, 3.777, -1.78], [-1.259, 6.294, -1.78], [-3.777, 3.777, -1.78], [1.259, 5.036, -0.89], [-1.259, 2.518, -0.89], [-1.259, 5.036, -0.89], [-3.777, 2.518, -0.89], [1.259, 2.518, -0.89], [-2.518, 5.036, 0.0], [0.0, 0.0, 0.0], [0.0, 2.518, 0.0], [0.0, 5.036, 0.0], [-2.518, 2.518, 0.0], [-2.518, 6.294, 0.89], [0.0, 1.259, 0.89], [0.0, 3.777, 0.89], [-2.518, 1.259, 0.89], [-2.518, 3.777, 0.89], [-1.259, 3.777, 1.78], [-1.259, 6.294, 1.78], [-3.777, 3.777, 1.78], [1.259, 3.777, 1.78], [-1.259, 1.259, 1.78], [-1.259, 5.036, 2.67], [-3.777, 2.518, 2.67], [1.259, 2.518, 2.67], [1.259, 5.036, 2.67], [-1.259, 2.518, 2.67], [0.0, 2.518, 3.561], [0.0, 5.036, 3.561], [-2.518, 2.518, 3.561], [-2.518, 5.036, 3.561], [0.0, 0.0, 3.561], [-2.517, 3.772, 4.444], [-2.513, 1.26, 4.449], [0.003, 1.26, 4.45], [-2.515, 6.295, 4.452], [-0.004, 3.779, 4.449], [-1.254, 6.294, 5.333], [-1.252, 1.251, 5.339], [-1.265, 3.774, 5.331], [-3.773, 3.778, 5.341], [1.255, 3.774, 5.331], [-1.262, 5.033, 6.214], [-1.257, 2.513, 6.217], [-3.78, 2.524, 6.223], [1.264, 5.02, 6.227], [1.26, 2.52, 6.228], [-0.004, 5.009, 7.086], [-2.521, 2.533, 7.082], [-2.515, 5.053, 7.124], [0.004, 2.493, 7.126], [0.002, 0.009, 7.147], [-0.014, 6.278, 7.901], [-2.498, 3.825, 7.983], [0.002, 3.717, 8.003], [-2.505, 6.324, 8.053], [-0.006, 1.246, 8.063], [-1.19, 6.302, 8.87], [-1.369, 1.248, 8.868], [-1.252, 3.778, 8.904], [-3.72, 3.797, 8.94], [1.239, 3.775, 8.962], [-3.357, 2.514, 9.662], [-1.705, 2.474, 9.722], [-0.973, 5.029, 9.742], [0.826, 5.083, 9.76], [-3.716, 5.041, 9.845], [0.21, 3.57, 11.372], [-2.273, 5.084, 11.494], [-1.075, 1.235, 11.529], [-3.538, 2.544, 11.731], [2.046, 4.382, 13.414], [-1.599, 3.177, 13.428], [0.841, 1.914, 13.443], [-0.39, 5.652, 13.449], [0.229, 3.793, 15.432], [-3.545, 2.476, 15.358], [-1.024, 1.255, 15.381], [-2.292, 5.024, 15.364], [-0.4, 5.656, 17.306], [0.86, 1.89, 17.3], [2.121, 4.403, 17.299], [-1.666, 3.145, 17.301], [0.265, 3.76, 19.244], [-3.563, 2.528, 19.169], [-1.036, 1.258, 19.224], [-2.287, 5.025, 19.242]]}, "structure_relaxed_in_r2scan": {"lattice_angstrom": [[2.518, 5.035, 0.0], [-5.035, 2.518, 0.0], [-0.762, 1.017, 32.71]], "species": ["Ir", "Ir", "Ir", "Ir", "Nb", "Ir", "Ir", "Nb", "C", "C", "C", "C", "C", "C", "C", "C", "C", "C", "C", "C", "C", "C", "C", "C", "C", "C", "C", "C", "C", "C", "C", "C", "C", "C", "C", "C", "C", "C", "C", "C", "C", "C", "C", "C", "C", "C", "C", "C", "C", "C", "C", "C", "C", "C", "C", "C", "C", "C", "C", "C", "C", "C", "C", "C", "C", "C", "C", "C", "C", "C", "C", "C", "C", "C", "C", "C", "C", "C", "C", "C", "C", "C", "C", "C", "C", "C", "C", "C", "C", "C", "C", "C", "C", "C", "C", "C", "C", "C", "C", "C", "C", "C", "C", "C", "C", "C", "C", "C", "C", "C", "C", "C", "C", "Nb", "Ir", "Ir", "Nb", "Ir", "Ir", "Ir", "Ir", "Nb", "Nb", "Ir", "Ir", "Ir", "Ir", "Ir", "Ir", "Nb", "Nb", "Ir", "Ir"], "cartesian_positions_angstrom": [[-2.031, 6.046, -11.597], [-0.81, 2.217, -11.606], [0.441, 4.827, -11.626], [-3.273, 3.447, -11.605], [1.113, 2.872, -9.97], [-0.231, 0.381, -9.684], [-1.402, 4.098, -9.687], [-2.663, 1.633, -9.737], [-1.246, 2.572, -8.121], [-3.834, 2.148, -7.97], [-1.254, 5.327, -7.959], [1.289, 4.599, -7.922], [1.266, 2.959, -7.886], [-2.511, 2.491, -7.204], [-0.022, 2.566, -7.173], [0.003, 5.028, -7.133], [-2.52, 7.444, -7.079], [-2.517, 5.128, -7.098], [0.005, 1.247, -6.293], [-2.536, 3.799, -6.295], [-2.469, 1.254, -6.242], [-0.06, 3.788, -6.209], [-2.499, 6.285, -6.116], [-3.781, 3.779, -5.385], [-1.242, 1.262, -5.36], [-1.286, 3.781, -5.347], [1.245, 3.776, -5.308], [-1.232, 6.295, -5.309], [-1.261, 2.518, -4.458], [1.25, 2.513, -4.452], [-3.765, 2.527, -4.454], [1.257, 5.04, -4.446], [-1.258, 5.036, -4.441], [0.0, 5.036, -3.561], [-2.518, 2.518, -3.561], [-2.518, 5.036, -3.561], [0.0, 0.0, -3.561], [0.0, 2.518, -3.561], [0.0, 6.294, -2.67], [-2.518, 3.777, -2.67], [-2.518, 6.294, -2.67], [0.0, 1.259, -2.67], [0.0, 3.777, -2.67], [1.259, 3.777, -1.78], [-1.259, 1.259, -1.78], [-1.259, 3.777, -1.78], [-1.259, 6.294, -1.78], [-3.777, 3.777, -1.78], [1.259, 5.036, -0.89], [-1.259, 2.518, -0.89], [-1.259, 5.036, -0.89], [-3.777, 2.518, -0.89], [1.259, 2.518, -0.89], [-2.518, 5.036, 0.0], [0.0, 0.0, 0.0], [0.0, 2.518, 0.0], [0.0, 5.036, 0.0], [-2.518, 2.518, 0.0], [-2.518, 6.294, 0.89], [0.0, 1.259, 0.89], [0.0, 3.777, 0.89], [-2.518, 1.259, 0.89], [-2.518, 3.777, 0.89], [-1.259, 3.777, 1.78], [-1.259, 6.294, 1.78], [-3.777, 3.777, 1.78], [1.259, 3.777, 1.78], [-1.259, 1.259, 1.78], [-1.259, 5.036, 2.67], [-3.777, 2.518, 2.67], [1.259, 2.518, 2.67], [1.259, 5.036, 2.67], [-1.259, 2.518, 2.67], [0.0, 2.518, 3.561], [0.0, 5.036, 3.561], [-2.518, 2.518, 3.561], [-2.518, 5.036, 3.561], [0.0, 0.0, 3.561], [-2.518, 3.774, 4.451], [-2.517, 1.259, 4.451], [-0.0, 1.26, 4.45], [-2.52, 6.292, 4.45], [-0.004, 3.779, 4.45], [-1.261, 6.297, 5.337], [-1.256, 1.254, 5.341], [-1.261, 3.772, 5.34], [-3.78, 3.779, 5.343], [1.259, 3.777, 5.342], [-1.267, 5.035, 6.218], [-1.263, 2.513, 6.228], [-3.784, 2.527, 6.232], [1.261, 5.024, 6.238], [1.262, 2.521, 6.237], [-0.01, 5.006, 7.091], [-2.525, 2.531, 7.094], [-2.517, 5.056, 7.133], [0.001, 2.501, 7.133], [0.0, 0.005, 7.163], [-0.013, 6.273, 7.9], [-2.513, 3.832, 7.999], [-0.008, 3.722, 8.022], [-2.501, 6.314, 8.072], [-0.016, 1.256, 8.07], [-1.175, 6.291, 8.878], [-1.37, 1.258, 8.862], [-1.268, 3.77, 8.917], [-3.738, 3.795, 8.958], [1.229, 3.768, 8.985], [-3.341, 2.507, 9.669], [-1.7, 2.482, 9.709], [-0.973, 5.029, 9.74], [0.881, 5.091, 9.756], [-3.724, 5.023, 9.896], [0.348, 3.88, 11.506], [-2.212, 5.153, 11.468], [-0.912, 1.446, 11.474], [-3.445, 2.624, 11.756], [2.161, 4.494, 13.388], [-1.488, 3.303, 13.406], [0.937, 2.033, 13.382], [-0.272, 5.769, 13.389], [0.331, 3.887, 15.392], [-3.43, 2.643, 15.345], [-0.919, 1.369, 15.336], [-2.18, 5.145, 15.337], [-0.288, 5.774, 17.249], [0.962, 2.015, 17.254], [2.234, 4.523, 17.238], [-1.56, 3.258, 17.244], [0.34, 3.908, 19.143], [-3.443, 2.628, 19.1], [-0.917, 1.382, 19.154], [-2.171, 5.149, 19.159]]}}], "notes_on_the_results": {"notes": ["the search could add or remove atoms at the chemical potentials given, as if from a reservoir, and the interface energy includes what that gained; had the two crystals been their only source, with pure elements left over, the same cells would give 5.07 J/m², or less if those elements reacted in turn"]}, "run_times": ["structure search with the learned potential PET-MAD (133 atoms): 650 s on 16 vCPUs (Intel Xeon).", "r²SCAN relaxation in our DFT code (133 atoms): 177 s on 16 vCPUs (AMD EPYC).", "r²SCAN single point in our DFT code (133 atoms): 447 s on 16 vCPUs (Intel Xeon)."]}